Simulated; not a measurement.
{"material": "amorphous Al₂Ti₂O₇ on Ge", "family": "amorphous insulators on silicon, germanium and other cubic channels", "design": {"channel": "Ge", "host": "Ti", "guest": "Al", "share": 0.5, "nitrogen": 0}, "what": "one periodic stack of amorphous Al₂Ti₂O₇ and Ge(001), with two interfaces", "formula": "Al24Ti24Ge88O100", "method": "A stack is periodic, with two abrupt interfaces on Ge(001), and has no native oxide, interlayer, hydrogen or fixed charge. The insulator has just enough extra anions to take the electrons of the faces' cut bonds. The insulator was melted and quenched between the faces by the learned potential PET-MAD, with every mass set to 25 u, under restraints that keep the channel whole, its back bonds free of anions, the anions apart and the film unpolarised. Then r²SCAN relaxed it for up to about eight steps at one k-point, with the channel's inner planes held, and lined up the two sides by the potentials at their atoms. The insulator's edges are medians over 6 cells of the glass alone, which PET-MAD quenched and r²SCAN relaxed. They are from PBE0 with 1/ε∞ of exact exchange, in one snapshot of PET-MAD's zero-point and 300 K vibrations. The channel's edges are HSE06's at r²SCAN's lattice, with the valence edge raised as spin–orbit coupling raises r²SCAN's. The code is our DFT code, but for the channel's lattice and spin–orbit shift and the glass's ε∞, which are VASP's.", "check_against_measurements": {"summary": "This method failed its check, against internal photoemission from one group on 12 channels and photoemission from seven groups on silicon. Between channels, a change in the insulator's conduction edge over the channel's valence edge was 0.68 eV off (root mean square), where 0.5 was allowed and predicting no change gives 0.70. A change of insulator was 0.69 eV off for electrons, against 0.64, and 0.87 for holes, against 0.92. Without silica, both were about twice as far off as predicting no change. Against internal photoemission, the conduction edges of insulators other than silica lay 0.5 eV too low on silicon, on average, and 0.5 eV too high on germanium. Barriers for holes were 0.7 eV too high on average, and Al₂O₃'s and HfO₂'s on silicon 0.9 to 2.3 eV too high. Nine of the alloy channels weren't compared, SiGe among them. The channel's gap, which the barrier for electrons subtracts, is unchecked, as are the density, the permittivity and the bonds.", "properties": {}}, "caveats": ["The potential feels no long-range field, and it sets where the ions near the interface end up, and so the interface's dipole. Melting eight pairs again in r²SCAN moved their mean barriers by up to 0.7 eV, and the standard errors leave that out.", "A stack has a gap if r²SCAN gives it over 0.3 eV at its one k-point. The others are averaged in, and the mean is unsound if they are the majority.", "By our own rule, a cell is partly crystallised if its cations' strongest Bragg peak is over half a perfect crystal's. Glassy ones have 0.15 to 0.4 of it, and some lie between.", "The hybrid's gaps of these glasses can miss those of real films by about 2 eV either way. Silica's is 9.9 eV against a measured 8.9 (Afanas'ev and Stesmans, 2000)."], "against_photoemission": "This very pair wasn't compared. In the check's Al₂O₃ on Ge, the insulator's conduction edge over the channel's valence edge is 0.58 eV above one group's measured value, and the barrier for holes is 0.48 eV above what follows from that group's gap of the insulator. This design may miss by another amount.", "this_stack": {"electron_barrier_ev": 2.296, "hole_barrier_ev": 2.654, "r2scan_gap_at_one_k_point_ev": 0.419}, "mean_of_all_stacks": {"electron_barrier_ev": 1.716, "hole_barrier_ev": 3.236, "percent_with_a_gap": 100.0}, "partly_crystallised": false, "strongest_bragg_peak_of_the_cations": 0.289, "mean_atom_of_the_channel_faces": {"bonds_to_insulator_anions": 1.875, "bonds_to_insulator_cations": 0.0, "bonds_along_the_face": 0.125, "share_with_under_four_bonds": 0.0}, "largest_force_left_ev_angstrom": 0.112, "quench_ps": 14.4, "structure_from_learned_potential": {"lattice_angstrom": [[11.361, 0.0, 0.0], [0.0, 11.361, 0.0], [0.0, 0.0, 30.621]], "sites_fractional": [["Ge", 0.0115, 0.0133, 0.4618], ["Ge", 0.2404, 0.2221, 0.4626], ["Ge", 0.0506, 0.5397, 0.4558], ["Ge", 0.2055, 0.6977, 0.4656], ["Ge", 0.5035, 0.0017, 0.4635], ["Ge", 0.7262, 0.2087, 0.4682], ["Ge", 0.5204, 0.5309, 0.4601], ["Ge", 0.7397, 0.723, 0.4597], ["Ge", 0.135, 0.3725, 0.4173], ["Ge", 0.3737, 0.1145, 0.4149], ["Ge", 0.1215, 0.862, 0.4208], ["Ge", 0.3707, 0.6324, 0.4167], ["Ge", 0.6292, 0.3716, 0.4226], ["Ge", 0.8736, 0.124, 0.4166], ["Ge", 0.6251, 0.8686, 0.418], ["Ge", 0.8808, 0.6162, 0.4144], ["Ge", 0.0002, 0.2524, 0.372], ["Ge", 0.2434, 0.9914, 0.3721], ["Ge", 0.9973, 0.7504, 0.3704], ["Ge", 0.2549, 0.499, 0.3704], ["Ge", 0.5006, 0.2501, 0.3733], ["Ge", 0.748, 0.9973, 0.3717], ["Ge", 0.4984, 0.7528, 0.3707], ["Ge", 0.7491, 0.4926, 0.372], ["Ge", 0.125, 0.125, 0.3246], ["Ge", 0.375, 0.375, 0.3246], ["Ge", 0.125, 0.625, 0.3246], ["Ge", 0.375, 0.875, 0.3246], ["Ge", 0.625, 0.125, 0.3246], ["Ge", 0.875, 0.375, 0.3246], ["Ge", 0.625, 0.625, 0.3246], ["Ge", 0.875, 0.875, 0.3246], ["Ge", 0.0, 0.0, 0.2783], ["Ge", 0.25, 0.25, 0.2783], ["Ge", 0.0, 0.5, 0.2783], ["Ge", 0.25, 0.75, 0.2783], ["Ge", 0.5, 0.0, 0.2783], ["Ge", 0.75, 0.25, 0.2783], ["Ge", 0.5, 0.5, 0.2783], ["Ge", 0.75, 0.75, 0.2783], ["Ge", 0.125, 0.375, 0.2319], ["Ge", 0.375, 0.125, 0.2319], ["Ge", 0.125, 0.875, 0.2319], ["Ge", 0.375, 0.625, 0.2319], ["Ge", 0.625, 0.375, 0.2319], ["Ge", 0.875, 0.125, 0.2319], ["Ge", 0.625, 0.875, 0.2319], ["Ge", 0.875, 0.625, 0.2319], ["Ge", 0.0, 0.25, 0.1855], ["Ge", 0.25, 0.0, 0.1855], ["Ge", 0.0, 0.75, 0.1855], ["Ge", 0.25, 0.5, 0.1855], ["Ge", 0.5, 0.25, 0.1855], ["Ge", 0.75, 0.0, 0.1855], ["Ge", 0.5, 0.75, 0.1855], ["Ge", 0.75, 0.5, 0.1855], ["Ge", 0.125, 0.125, 0.1391], ["Ge", 0.375, 0.375, 0.1391], ["Ge", 0.125, 0.625, 0.1391], ["Ge", 0.375, 0.875, 0.1391], ["Ge", 0.625, 0.125, 0.1391], ["Ge", 0.875, 0.375, 0.1391], ["Ge", 0.625, 0.625, 0.1391], ["Ge", 0.875, 0.875, 0.1391], ["Ge", 0.0061, 0.996, 0.0916], ["Ge", 0.2509, 0.2481, 0.0906], ["Ge", 0.9998, 0.5079, 0.0913], ["Ge", 0.25, 0.7475, 0.0898], ["Ge", 0.5011, 0.0039, 0.0896], ["Ge", 0.7506, 0.2443, 0.0946], ["Ge", 0.4991, 0.5032, 0.0927], ["Ge", 0.7459, 0.7555, 0.09], ["Ge", 0.1305, 0.3838, 0.0467], ["Ge", 0.373, 0.1225, 0.0407], ["Ge", 0.1253, 0.8712, 0.0417], ["Ge", 0.384, 0.6291, 0.0427], ["Ge", 0.6243, 0.3699, 0.0517], ["Ge", 0.8765, 0.1216, 0.0489], ["Ge", 0.6328, 0.89, 0.0403], ["Ge", 0.8722, 0.6331, 0.0435], ["Ge", 0.9716, 0.2792, 0.0097], ["Ge", 0.266, 0.9766, 0.9933], ["Ge", 0.9774, 0.7713, 0.9934], ["Ge", 0.2828, 0.4775, 0.9979], ["Ge", 0.4951, 0.2688, 0.9995], ["Ge", 0.784, 0.9985, 0.9918], ["Ge", 0.4885, 0.7804, 0.9959], ["Ge", 0.7561, 0.4809, 0.006], ["O", 0.8645, 0.2937, 0.8986], ["Ti", 0.8997, 0.4994, 0.8694], ["O", 0.7187, 0.1047, 0.7351], ["Ti", 0.2049, 0.9722, 0.624], ["O", 0.7005, 0.0636, 0.6457], ["O", 0.1381, 0.1045, 0.4661], ["O", 0.3796, 0.8784, 0.9757], ["O", 0.9679, 0.6353, 0.8593], ["O", 0.7197, 0.6463, 0.7124], ["O", 0.6477, 0.732, 0.6406], ["O", 0.493, 0.5178, 0.9012], ["Al", 0.4804, 0.5707, 0.7792], ["Ti", 0.2282, 0.1939, 0.5686], ["O", 0.3085, 0.9932, 0.7812], ["O", 0.4542, 0.2326, 0.657], ["O", 0.5474, 0.7167, 0.765], ["O", 0.0995, 0.4478, 0.7621], ["O", 0.2817, 0.016, 0.6788], ["O", 0.0106, 0.9073, 0.817], ["O", 0.7553, 0.166, 0.5215], ["Al", 0.4123, 0.5445, 0.6859], ["Ti", 0.849, 0.3953, 0.6128], ["Ti", 0.8, 0.1929, 0.6719], ["Ti", 0.4483, 0.0268, 0.8053], ["O", 0.7814, 0.6092, 0.9026], ["O", 0.4858, 0.3686, 0.5802], ["O", 0.942, 0.6496, 0.6746], ["O", 0.3188, 0.4594, 0.653], ["Ti", 0.3108, 0.7652, 0.8454], ["Al", 0.0161, 0.308, 0.9151], ["O", 0.7501, 0.091, 0.9474], ["O", 0.5628, 0.121, 0.577], ["Al", 0.7681, 0.5916, 0.7692], ["O", 0.2366, 0.7114, 0.5204], ["O", 0.8339, 0.6957, 0.5891], ["O", 0.4311, 0.4848, 0.5023], ["Ti", 0.2792, 0.2217, 0.855], ["Ti", 0.7414, 0.1593, 0.7911], ["Ti", 0.0151, 0.5752, 0.7161], ["Ti", 0.8023, 0.7178, 0.8541], ["O", 0.6364, 0.4944, 0.7618], ["O", 0.8433, 0.3753, 0.5548], ["O", 0.8614, 0.3765, 0.987], ["O", 0.9979, 0.2558, 0.7423], ["O", 0.6571, 0.5182, 0.9635], ["O", 0.4606, 0.0826, 0.7418], ["O", 0.4882, 0.4477, 0.8182], ["Ti", 0.1285, 0.6071, 0.9113], ["Ti", 0.8732, 0.8141, 0.5571], ["Al", 0.4611, 0.0007, 0.5711], ["Ti", 0.1622, 0.488, 0.6206], ["O", 0.9117, 0.2918, 0.652], ["Ti", 0.5493, 0.2555, 0.6119], ["O", 0.6371, 0.3319, 0.876], ["O", 0.1308, 0.0586, 0.755], ["O", 0.2063, 0.0249, 0.9451], ["O", 0.1007, 0.4538, 0.6813], ["Al", 0.3766, 0.495, 0.8583], ["O", 0.2186, 0.2769, 0.6183], ["O", 0.3963, 0.636, 0.8271], ["Al", 0.5079, 0.3591, 0.9099], ["Ti", 0.3973, 0.4947, 0.5611], ["O", 0.0312, 0.2229, 0.9623], ["O", 0.5475, 0.4696, 0.6744], ["O", 0.8227, 0.7873, 0.5002], ["O", 0.7764, 0.5218, 0.8253], ["O", 0.4459, 0.6311, 0.5845], ["O", 0.9909, 0.3988, 0.83], ["O", 0.2628, 0.8502, 0.596], ["O", 0.3723, 0.3409, 0.8824], ["O", 0.8897, 0.117, 0.5942], ["O", 0.7717, 0.5129, 0.6444], ["Al", 0.9953, 0.3884, 0.5452], ["O", 0.0378, 0.6978, 0.9487], ["Al", 0.167, 0.7471, 0.571], ["O", 0.1595, 0.6387, 0.6124], ["O", 0.4399, 0.8743, 0.8371], ["O", 0.7254, 0.3135, 0.7011], ["O", 0.4166, 0.1333, 0.845], ["O", 0.1938, 0.0559, 0.852], ["Al", 0.5975, 0.0099, 0.7328], ["O", 0.0296, 0.807, 0.5575], ["O", 0.2164, 0.511, 0.856], ["O", 0.2448, 0.4609, 0.5668], ["Al", 0.9343, 0.3719, 0.7754], ["O", 0.8796, 0.4975, 0.744], ["O", 0.3942, 0.3779, 0.9771], ["O", 0.5646, 0.253, 0.9473], ["O", 0.0501, 0.6903, 0.7532], ["O", 0.143, 0.2385, 0.8927], ["O", 0.0728, 0.9206, 0.6478], ["O", 0.6304, 0.6269, 0.4814], ["O", 0.2462, 0.2518, 0.7094], ["Al", 0.944, 0.9296, 0.6782], ["O", 0.2097, 0.8159, 0.8086], ["O", 0.8797, 0.8831, 0.9731], ["Ti", 0.636, 0.3784, 0.8135], ["Al", 0.3195, 0.304, 0.6608], ["Ti", 0.6861, 0.4671, 0.6974], ["Al", 0.5661, 0.8076, 0.8121], ["Ti", 0.7348, 0.2057, 0.9034], ["O", 0.795, 0.3098, 0.7916], ["O", 0.9514, 0.9142, 0.7349], ["O", 0.9542, 0.0111, 0.5143], ["O", 0.7145, 0.2669, 0.6153], ["O", 0.1264, 0.0646, 0.5794], ["O", 0.3358, 0.0809, 0.588], ["O", 0.6049, 0.8915, 0.6975], ["O", 0.8214, 0.8668, 0.8685], ["Ti", 0.6813, 0.9067, 0.6351], ["Al", 0.1427, 0.4283, 0.8167], ["O", 0.2272, 0.5357, 0.9496], ["O", 0.4536, 0.6942, 0.6754], ["O", 0.7485, 0.1091, 0.855], ["O", 0.5158, 0.8872, 0.606], ["O", 0.0192, 0.463, 0.9126], ["Ti", 0.2888, 0.0878, 0.7281], ["Al", 0.1198, 0.3391, 0.721], ["O", 0.2296, 0.7249, 0.8943], ["O", 0.8271, 0.8498, 0.6546], ["O", 0.6027, 0.9517, 0.789], ["O", 0.8969, 0.0908, 0.7945], ["O", 0.9194, 0.0846, 0.6891], ["O", 0.3822, 0.5316, 0.7399], ["Al", 0.1248, 0.082, 0.9031], ["Al", 0.498, 0.7351, 0.6207], ["Ti", 0.62, 0.6151, 0.9174], ["O", 0.5961, 0.1285, 0.4572], ["O", 0.5584, 0.7378, 0.9466], ["Al", 0.8035, 0.6772, 0.6474], ["O", 0.5943, 0.2321, 0.7984], ["Al", 0.9663, 0.8048, 0.7743], ["O", 0.0626, 0.249, 0.5404], ["Al", 0.1618, 0.9679, 0.8049], ["Ti", 0.7411, 0.1054, 0.5775], ["Ti", 0.8982, 0.999, 0.8491], ["O", 0.0189, 0.4964, 0.5077], ["Al", 0.5886, 0.737, 0.7057], ["O", 0.9775, 0.0515, 0.8935], ["Al", 0.9793, 0.0872, 0.744], ["O", 0.2315, 0.2992, 0.8095], ["O", 0.8289, 0.7302, 0.791], ["O", 0.6367, 0.7202, 0.8527], ["Al", 0.9971, 0.1129, 0.5546], ["O", 0.2962, 0.2398, 0.515], ["O", 0.7463, 0.9363, 0.5761], ["O", 0.4643, 0.9623, 0.5154], ["O", 0.0128, 0.4447, 0.5988]]}, "structure_after_r2scan": {"lattice_angstrom": [[11.361, 0.0, 0.0], [0.0, 11.361, 0.0], [0.0, 0.0, 30.621]], "sites_fractional": [["Ge", 0.0131, 0.0145, 0.4635], ["Ge", 0.2401, 0.2227, 0.4648], ["Ge", 0.0497, 0.5391, 0.458], ["Ge", 0.2046, 0.696, 0.4673], ["Ge", 0.5032, 0.0016, 0.4655], ["Ge", 0.7269, 0.2057, 0.4701], ["Ge", 0.5204, 0.5293, 0.4609], ["Ge", 0.7387, 0.7213, 0.4615], ["Ge", 0.1331, 0.3725, 0.4181], ["Ge", 0.3732, 0.1156, 0.4158], ["Ge", 0.1224, 0.8619, 0.4216], ["Ge", 0.3699, 0.6312, 0.4174], ["Ge", 0.6292, 0.3701, 0.4229], ["Ge", 0.8732, 0.1227, 0.4171], ["Ge", 0.6243, 0.8683, 0.419], ["Ge", 0.8804, 0.6156, 0.4154], ["Ge", 0.0002, 0.2512, 0.3728], ["Ge", 0.2435, 0.9918, 0.3729], ["Ge", 0.9973, 0.7499, 0.3711], ["Ge", 0.2539, 0.4984, 0.3709], ["Ge", 0.5007, 0.249, 0.3737], ["Ge", 0.7471, 0.9969, 0.3722], ["Ge", 0.4978, 0.7515, 0.3715], ["Ge", 0.7489, 0.4925, 0.3726], ["Ge", 0.125, 0.125, 0.3246], ["Ge", 0.375, 0.375, 0.3246], ["Ge", 0.125, 0.625, 0.3246], ["Ge", 0.375, 0.875, 0.3246], ["Ge", 0.625, 0.125, 0.3246], ["Ge", 0.875, 0.375, 0.3246], ["Ge", 0.625, 0.625, 0.3246], ["Ge", 0.875, 0.875, 0.3246], ["Ge", 0.0, 0.0, 0.2783], ["Ge", 0.25, 0.25, 0.2783], ["Ge", 0.0, 0.5, 0.2783], ["Ge", 0.25, 0.75, 0.2783], ["Ge", 0.5, 0.0, 0.2783], ["Ge", 0.75, 0.25, 0.2783], ["Ge", 0.5, 0.5, 0.2783], ["Ge", 0.75, 0.75, 0.2783], ["Ge", 0.125, 0.375, 0.2319], ["Ge", 0.375, 0.125, 0.2319], ["Ge", 0.125, 0.875, 0.2319], ["Ge", 0.375, 0.625, 0.2319], ["Ge", 0.625, 0.375, 0.2319], ["Ge", 0.875, 0.125, 0.2319], ["Ge", 0.625, 0.875, 0.2319], ["Ge", 0.875, 0.625, 0.2319], ["Ge", 0.0, 0.25, 0.1855], ["Ge", 0.25, 0.0, 0.1855], ["Ge", 0.0, 0.75, 0.1855], ["Ge", 0.25, 0.5, 0.1855], ["Ge", 0.5, 0.25, 0.1855], ["Ge", 0.75, 0.0, 0.1855], ["Ge", 0.5, 0.75, 0.1855], ["Ge", 0.75, 0.5, 0.1855], ["Ge", 0.125, 0.125, 0.1391], ["Ge", 0.375, 0.375, 0.1391], ["Ge", 0.125, 0.625, 0.1391], ["Ge", 0.375, 0.875, 0.1391], ["Ge", 0.625, 0.125, 0.1391], ["Ge", 0.875, 0.375, 0.1391], ["Ge", 0.625, 0.625, 0.1391], ["Ge", 0.875, 0.875, 0.1391], ["Ge", 0.0044, 0.9975, 0.0927], ["Ge", 0.2486, 0.2503, 0.0915], ["Ge", 0.9974, 0.5093, 0.0926], ["Ge", 0.2491, 0.7492, 0.0911], ["Ge", 0.4998, 0.005, 0.0905], ["Ge", 0.7484, 0.246, 0.0953], ["Ge", 0.4969, 0.5049, 0.0939], ["Ge", 0.7452, 0.7566, 0.091], ["Ge", 0.1265, 0.3865, 0.0481], ["Ge", 0.371, 0.125, 0.0421], ["Ge", 0.1244, 0.8735, 0.0432], ["Ge", 0.3815, 0.631, 0.044], ["Ge", 0.6208, 0.3719, 0.0529], ["Ge", 0.8759, 0.1246, 0.0501], ["Ge", 0.6318, 0.8912, 0.0415], ["Ge", 0.8709, 0.6339, 0.0446], ["Ge", 0.971, 0.2809, 0.0112], ["Ge", 0.2661, 0.9778, 0.996], ["Ge", 0.9764, 0.7736, 0.9962], ["Ge", 0.2733, 0.4857, 0.0006], ["Ge", 0.486, 0.2757, 0.0023], ["Ge", 0.7831, 0.0012, 0.9943], ["Ge", 0.4879, 0.7805, 0.9984], ["Ge", 0.7552, 0.4807, 0.0084], ["O", 0.8709, 0.2888, 0.8991], ["Ti", 0.905, 0.4988, 0.871], ["O", 0.7199, 0.1014, 0.7374], ["Ti", 0.2056, 0.9689, 0.6263], ["O", 0.7021, 0.0602, 0.6475], ["O", 0.1384, 0.1057, 0.4681], ["O", 0.3768, 0.8762, 0.9791], ["O", 0.9751, 0.6347, 0.8631], ["O", 0.7216, 0.6442, 0.7139], ["O", 0.6469, 0.729, 0.643], ["O", 0.4946, 0.5142, 0.9033], ["Al", 0.4849, 0.5675, 0.7813], ["Ti", 0.2306, 0.1911, 0.5707], ["O", 0.3118, 0.9915, 0.782], ["O", 0.4571, 0.2309, 0.6586], ["O", 0.5505, 0.7132, 0.7668], ["O", 0.0997, 0.4413, 0.7633], ["O", 0.2848, 0.0145, 0.68], ["O", 0.0153, 0.9034, 0.8185], ["O", 0.7613, 0.1645, 0.5233], ["Al", 0.4123, 0.5428, 0.6888], ["Ti", 0.8506, 0.393, 0.6145], ["Ti", 0.8015, 0.1905, 0.6731], ["Ti", 0.4503, 0.0255, 0.8066], ["O", 0.7815, 0.6086, 0.9044], ["O", 0.4876, 0.3655, 0.582], ["O", 0.9419, 0.6482, 0.6774], ["O", 0.3191, 0.4574, 0.6561], ["Ti", 0.3105, 0.7616, 0.8455], ["Al", 0.0211, 0.3057, 0.9162], ["O", 0.7494, 0.0933, 0.9497], ["O", 0.5665, 0.115, 0.5784], ["Al", 0.7725, 0.5911, 0.7701], ["O", 0.2331, 0.7092, 0.5222], ["O", 0.8318, 0.6895, 0.5919], ["O", 0.4308, 0.4841, 0.5033], ["Ti", 0.2822, 0.2176, 0.8565], ["Ti", 0.7459, 0.1558, 0.7927], ["Ti", 0.0177, 0.5721, 0.7176], ["Ti", 0.7998, 0.7139, 0.8553], ["O", 0.6406, 0.4921, 0.7642], ["O", 0.8451, 0.3725, 0.5566], ["O", 0.8582, 0.3752, 0.9892], ["O", 0.9976, 0.2519, 0.7434], ["O", 0.6571, 0.517, 0.9656], ["O", 0.4635, 0.0834, 0.7435], ["O", 0.4928, 0.445, 0.8205], ["Ti", 0.1231, 0.613, 0.9123], ["Ti", 0.8709, 0.8076, 0.5599], ["Al", 0.4624, 0.9971, 0.5727], ["Ti", 0.1639, 0.4858, 0.6224], ["O", 0.9142, 0.2894, 0.6534], ["Ti", 0.5506, 0.2505, 0.6129], ["O", 0.6423, 0.3265, 0.8781], ["O", 0.1336, 0.0576, 0.7566], ["O", 0.2057, 0.0241, 0.9476], ["O", 0.1004, 0.4496, 0.6825], ["Al", 0.3785, 0.4927, 0.8598], ["O", 0.2211, 0.2742, 0.6203], ["O", 0.4016, 0.634, 0.8292], ["Al", 0.5115, 0.355, 0.9096], ["Ti", 0.4006, 0.4925, 0.5622], ["O", 0.0333, 0.2252, 0.9643], ["O", 0.5476, 0.4686, 0.6778], ["O", 0.8202, 0.7838, 0.5028], ["O", 0.7826, 0.5261, 0.8271], ["O", 0.4473, 0.6277, 0.5868], ["O", 0.9944, 0.3984, 0.8317], ["O", 0.2637, 0.847, 0.5979], ["O", 0.3732, 0.339, 0.884], ["O", 0.8911, 0.1133, 0.5966], ["O", 0.7727, 0.5095, 0.6469], ["Al", 0.9967, 0.3864, 0.547], ["O", 0.0338, 0.7015, 0.9506], ["Al", 0.1657, 0.7449, 0.5733], ["O", 0.1594, 0.6369, 0.6149], ["O", 0.4386, 0.8722, 0.8384], ["O", 0.7269, 0.3097, 0.7032], ["O", 0.4199, 0.1304, 0.8474], ["O", 0.1975, 0.05, 0.8534], ["Al", 0.5985, 0.0076, 0.7345], ["O", 0.0276, 0.8054, 0.5611], ["O", 0.2197, 0.51, 0.8565], ["O", 0.2487, 0.4592, 0.5693], ["Al", 0.9377, 0.3695, 0.7768], ["O", 0.8811, 0.4942, 0.7455], ["O", 0.3811, 0.3818, 0.9831], ["O", 0.5542, 0.2566, 0.9508], ["O", 0.0516, 0.6829, 0.7566], ["O", 0.1455, 0.2331, 0.8941], ["O", 0.0747, 0.9168, 0.6505], ["O", 0.629, 0.6255, 0.4827], ["O", 0.2481, 0.2498, 0.7109], ["Al", 0.9443, 0.926, 0.6798], ["O", 0.2135, 0.8121, 0.8072], ["O", 0.8774, 0.8846, 0.9768], ["Ti", 0.6404, 0.3744, 0.8146], ["Al", 0.3225, 0.3021, 0.6624], ["Ti", 0.6875, 0.4635, 0.6995], ["Al", 0.5644, 0.8051, 0.8135], ["Ti", 0.7415, 0.2018, 0.9036], ["O", 0.7987, 0.3082, 0.7945], ["O", 0.9554, 0.9097, 0.7364], ["O", 0.9565, 0.0104, 0.516], ["O", 0.7159, 0.2624, 0.6172], ["O", 0.1274, 0.063, 0.5822], ["O", 0.3387, 0.0791, 0.5896], ["O", 0.6061, 0.8889, 0.6994], ["O", 0.8233, 0.8635, 0.8695], ["Ti", 0.6804, 0.9035, 0.6372], ["Al", 0.1466, 0.4257, 0.8176], ["O", 0.2241, 0.5438, 0.9514], ["O", 0.4534, 0.6921, 0.6777], ["O", 0.7523, 0.1035, 0.8562], ["O", 0.5165, 0.8844, 0.6083], ["O", 0.021, 0.4612, 0.9147], ["Ti", 0.2919, 0.0868, 0.7295], ["Al", 0.1193, 0.3342, 0.7214], ["O", 0.2233, 0.729, 0.8942], ["O", 0.8268, 0.846, 0.6569], ["O", 0.6025, 0.9481, 0.7903], ["O", 0.9002, 0.0872, 0.7958], ["O", 0.9197, 0.0805, 0.6907], ["O", 0.3835, 0.5306, 0.7429], ["Al", 0.1273, 0.0763, 0.9039], ["Al", 0.4973, 0.7324, 0.6229], ["Ti", 0.6197, 0.6133, 0.9197], ["O", 0.5957, 0.1273, 0.4619], ["O", 0.5575, 0.7362, 0.9491], ["Al", 0.8024, 0.6739, 0.6506], ["O", 0.5979, 0.2293, 0.8007], ["Al", 0.9698, 0.8012, 0.7759], ["O", 0.0636, 0.2469, 0.5426], ["Al", 0.1654, 0.9649, 0.8055], ["Ti", 0.7438, 0.1004, 0.5784], ["Ti", 0.9019, 0.9938, 0.8502], ["O", 0.0186, 0.4971, 0.5101], ["Al", 0.5896, 0.7341, 0.7073], ["O", 0.9792, 0.0465, 0.8954], ["Al", 0.9821, 0.0837, 0.7451], ["O", 0.2337, 0.2955, 0.8111], ["O", 0.832, 0.7286, 0.7926], ["O", 0.636, 0.7196, 0.8544], ["Al", 0.9986, 0.1107, 0.5568], ["O", 0.2977, 0.2389, 0.5171], ["O", 0.7469, 0.9314, 0.5783], ["O", 0.4636, 0.9578, 0.5171], ["O", 0.0147, 0.4416, 0.6006]]}, "definitions": "The barrier for holes is the channel's valence edge less the insulator's, and that for electrons is the insulator's conduction edge less the channel's. By our own rule, the glass's valence edge passes over one filled level for every 20 anions, which in oxides usually puts it 0.2 to 0.7 eV under the highest, and with nitrogen can put it further. Its conduction edge passes over up to as many empty levels that are spread over fewer than ten atoms.", "run_times": ["r²SCAN and HSE06 on the channel's crystal in our DFT code (8 atoms): 44 s on 16 vCPUs (Intel Xeon).", "melt, quench and vibrations of the glass with PET-MAD, 6 runs (110 atoms): 818 to 1,363 s each on 4 vCPUs (Intel Xeon).", "r²SCAN relaxation of the glass in our DFT code, 6 runs (110 atoms): 114 to 442 s each on 16 vCPUs (AMD EPYC, Intel Xeon).", "levels of the glass in our DFT code, once with HSE06 and twice with dielectric-dependent PBE0, 6 runs (110 atoms): 258 to 387 s each on 16 vCPUs (AMD EPYC, Intel Xeon).", "melt and quench of the insulator on the channel with PET-MAD, 10 runs (236 atoms): 749 to 1,516 s each on 16 vCPUs (AMD EPYC, Intel Xeon).", "r²SCAN relaxation of the stack in our DFT code, 10 runs (236 atoms): 211 to 772 s each on 16 vCPUs (AMD EPYC, Intel Xeon)."]}